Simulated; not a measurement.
{"formula": "Al2(AsO4)(OH)3", "space_group": "C2/m", "property": "relaxed structure and formation energy", "method": {"name": "r²SCAN", "program": "dft", "known_error": "On oxides and halides in our tests, it missed measured formation enthalpies by 0.07 eV per atom and volumes by 1% on average. Its competing phases and elements may have used any of our builds. Put on one zero, their energies agreed within 0.13 meV per atom in nine of ten, but about one magnetic run in fifty ended in another state."}, "notes": ["A learned potential took the relaxation's first steps, and DFT finished it. No distortion of lower symmetry was looked for, except any that an order of spins or orbitals brings, so the crystal may be unstable against one.", "The hull is built from a list of measured and predicted phases of these elements, in the same method. Most of those were relaxed by a learned potential and then loosely by DFT, which in a few left the potential's cell as it was.", "The formation energy leaves out zero-point energy, which matters with so much hydrogen.", "A label such as Al1 counts that element's sites, in the structure's order.", "Our list of phases has no other structure of this formula, so none was compared.", "The gap in r²SCAN is typically 20 to 30% too narrow, by our tests."], "structure": {"cell": {"a": 13.493, "b": 8.218, "c": 5.179, "beta": 112.55}, "sites": [["Al", "4g", 0, 0.1937, 0], ["Al", "4i", 0.1814, 0, 0.9687], ["H", "4i", 0.1294, 0, 0.3899], ["H", "8j", 0.0997, 0.2428, 0.6809], ["As", "4i", 0.3485, 0, 0.6196], ["O", "4i", 0.0857, 0, 0.1896], ["O", "4i", 0.241, 0, 0.7081], ["O", "4i", 0.3013, 0, 0.2678], ["O", "8j", 0.0781, 0.3307, 0.2883], ["O", "8j", 0.1019, 0.1781, 0.8387]], "relaxed_in": "r²SCAN", "before_relaxation": {"source": "a guess, made by putting other elements into another crystal's structure, and relaxing or resizing it with learned potentials", "space_group": "C2/m", "cell": {"a": 13.492, "b": 8.255, "c": 5.189, "beta": 112.51}, "sites": [["Al", "4g", 0, 0.1932, 0], ["Al", "4i", 0.1826, 0, 0.9698], ["H", "4i", 0.1289, 0, 0.391], ["H", "8j", 0.1029, 0.2456, 0.6904], ["As", "4i", 0.3499, 0, 0.622], ["O", "4i", 0.0849, 0, 0.1913], ["O", "4i", 0.2414, 0, 0.7078], ["O", "4i", 0.3023, 0, 0.2697], ["O", "8j", 0.0767, 0.3311, 0.2868], ["O", "8j", 0.1038, 0.1786, 0.8438]]}}, "values": {"formation_energy_eV_per_atom": -2.029, "energy_above_hull_meV_per_atom": 0, "cohesive_energy_eV_per_atom": 4.87, "band_gap_eV": 5.09, "gap_is_direct": true, "least_direct_gap_eV": 5.09, "density_g_per_cm3": 3.05, "volume_Å3_per_atom": 10.2, "magnetic_order": "none", "dimensions_of_bonding": 3, "is_polar": false, "nearest_neighbours_Å": {"H–O": 0.97, "As–O": 1.67, "Al–O": 1.76}, "neighbours": {"Al1": "6 O (2 at 1.84, 2 at 1.87 and 2 at 1.99 Å) [AlO₆ octahedron, angles 74 to 105°]", "Al2": "5 O at 1.76 to 2.03 Å [AlO₅ trigonal bipyramid]", "H1": "1 O at 0.98 Å, facing 1 O at 1.75 Å (O–H···O 161°)", "H2": "1 O at 0.97 Å, facing 1 O at 2.07 Å (O–H···O 166°)", "As": "4 O (2 at 1.67 and 2 at 1.68 Å) [AsO₄ tetrahedron, angles 104 to 114°]", "O1": "1 H at 0.98 Å and 3 Al (2 at 1.99 and 1 at 2.03 Å)", "O2, O3 and O4": "1 As at 1.67 to 1.68 Å and 1 Al at 1.76 to 1.84 Å (As–O–Al 142 to 151°)", "O5": "1 H at 0.97 Å and 2 Al at 1.79 and 1.87 Å (Al–O–Al 109°)"}, "shortest_distances_of_other_pairs_Å": {"Al–Al": 2.98}, "lowest_mixture_of_other_formulas": [{"formula": "AlAsO4·2H2O", "space_group": "Pbca", "share_of_atoms": 0.462, "formation_energy_eV_per_atom": -1.635, "structure_is_from": "the Materials Project"}, {"formula": "AlO(OH)", "space_group": "Pnma", "share_of_atoms": 0.308, "formation_energy_eV_per_atom": -2.498, "structure_is_from": "the Materials Project"}, {"formula": "AlAsO4", "space_group": "P3_121", "share_of_atoms": 0.231, "formation_energy_eV_per_atom": -2.175, "structure_is_from": "the Materials Project"}], "energy_above_that_mixture_meV_per_atom": -4}, "notes_on_the_results": {"notes": ["Through its 6 O, Al1 shares edges with 3 Al, and corners with 2 As. Through its 5 O, Al2 shares edges with 2 Al, and corners with 2 As. Through its 4 O, As shares corners with 4 Al.", "The formation energy is relative to fcc Al, H₂ molecules, black As (not its usual form) and O₂ molecules.", "The relaxed crystal is itself among the listed phases, one built by analogy with a form of Al₂H₃PO₇.", "No moments survive from a start with parallel spins.", "The band gap is direct, at Γ."]}, "run_times": {"relaxation_and_ground_state": ["The learned potential PET-MAD, first guess at the structure, which DFT may not use (26 atoms): 12 s on 4 vCPUs (Intel Xeon).", "r²SCAN single point (26 atoms, 36 k-points, spin-polarised): 28 s on 4 vCPUs (Intel Xeon).", "r²SCAN single point (26 atoms, 135 k-points): 9 s on 16 vCPUs (Intel Xeon).", "r²SCAN relaxation (26 atoms, 36 k-points, 5 steps): 9 s on 16 vCPUs (Intel Xeon).", "r²SCAN single point with band energies (26 atoms, 36 k-points, bands at 95 k-points): 12 s on 16 vCPUs (Intel Xeon).", "r²SCAN single point with band energies (26 atoms, 36 k-points, bands at 5 k-points): 9 s on 4 vCPUs (Intel Xeon).", "Together these used 11 vCPU-minutes."]}}